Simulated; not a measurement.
{"formula": "AgBiNpS4", "space_group": "Imma", "property": "Mössbauer parameters", "of": {"nucleus": "237Np"}, "method": {"name": "r²SCAN+rVV10", "program": "dft", "known_error": "In our tests its isomer shifts missed 6 measured ones by 6 mm/s on average, of a range of 92."}, "notes": ["The parameters are for atoms at rest. They are calculated with harder PAW data than usual. Velocities are for the γ ray of 59.54 keV. The coupling is eQVzz, for the ground level's tabulated quadrupole moment Q of +3886 mb (Stone, IAEA, INDC(NDS)-0833, 2021).", "The isomer shift is against NpAl₂, from the density at the nucleus by a straight line that is fitted to the measured shifts of 6 sites. So few sites, of which only one is in a metal, make the known error itself unsure. The one of Np(VI) was missed by 16 mm/s when it was left out of the fit. We haven't compared this nucleus's calculated couplings with measured ones.", "Spin–orbit coupling is left out, which can move the gradients at and beside Bi and Np. In our tests it moved some heavy elements' by next to nothing, and Bi's in Bi₂Se₃ by over half.", "The gradients are those of the magnetic state, whose order, uneven filling of the orbitals or slight distortion can give a site a gradient or an asymmetry that the structure's symmetry forbids.", "The remaining notes are on the crystal's structure and ground state.", "A partly filled 5f shell has several states in r²SCAN, and a calculation can end in one that is up to 0.1 eV per atom above the lowest, with another gap and another ranking of the magnetic orders.", "The ground state's moments on neptunium are the spins alone, without the orbital moments that spin–orbit coupling brings. The real moments on neptunium, and their order, may be quite different, or they may vanish.", "r²SCAN puts the filled 5f levels of neptunium too high and the empty ones too low, so the real gap may be much wider than r²SCAN's.", "r²SCAN+rVV10 can choose the wrong magnetic order, or give one to a crystal that really has none."], "caution": "The crystal's structure or ground state is in some doubt; see the notes after the results.", "structure": {"cell": {"a": 7.892, "b": 8.054, "c": 11.335}, "sites": [["Ag", "4e", 0, 0.25, 0.626], ["Bi", "4c", 0.25, 0.25, 0.25], ["Np", "4a", 0, 0, 0], ["S", "8h", 0, 0.0024, 0.2358], ["S", "8i", 0.2318, 0.25, 0.0025]], "relaxed_in": "r²SCAN+rVV10", "starting_structure": "a calculated one from the Alexandria database"}, "values": {"sites": {"Np": {"isomer_shift_mm_per_s": -4, "quadrupole_coupling_mm_per_s": null}}}, "ground_state": {"method": "r²SCAN+rVV10", "program": "dft", "energy_above_hull_meV_per_atom": 20, "magnetic_order": "antiferromagnetic"}, "notes_on_the_results": {"notes": ["At Np the calculation gives a quadrupole coupling eQVzz of +15.67 mm/s, from Vzz = +8.01 along a and η = 0.95, with Vzz in 10²¹ V/m².", "No quadrupole coupling is given as a value, since the f shell may be partly filled, and this calculation can't be relied on for which of its orbitals are filled.", "No hyperfine field is given, since at Np it usually comes mostly from the 5f electrons' orbital moment, which needs spin–orbit coupling.", "The remaining notes are on the crystal's structure and ground state.", "The ground state's band edges weren't searched for again with spin–orbit coupling, so its gap with that may be too wide."]}, "run_times": {"this_property": ["r²SCAN+rVV10 single point with electric field gradients (28 atoms, 64 k-points, spin-polarised, 800 eV cutoff): 38 min on 32 vCPUs (Intel Xeon)."]}}